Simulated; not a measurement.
{"step": "a step that breaks Si103–H256 and O233–H258 and forms Si103–Cl257, Al132–O186 and H256–H258, which the search gave in place of Si–H + HCl → Si–Cl + H₂", "site": "a dangling bond on Si, backed by two Si and one O", "place": "0.6 Å into the Si from interface 1, the upper (001) face of Si under Al₂O₃", "stack": "Al₂O₃ on Si(001)", "model": "The clean cell has 255 atoms and is 10.9 × 10.9 Å in the plane. It repeats 17 Å of Si and 15 Å of amorphous Al₂O₃, with no vacuum. The cell is a periodic stack of 17 Å of Si(001), at its own r²SCAN lattice in the plane, and 15 Å of amorphous Al₂O₃, of about 3.2 g/cm³. The channel's two faces have 24 Si–O and 4 Si–H bonds, and 2 Si–Si between their own atoms. The film has just enough oxygen to close every shell. The learned potentials NEP89 and PET-MAD melted the film and cooled it over about 110 ps, with restraints that kept the faces' chosen bonds, the layers and a small dipole, and kept it from crystallising. It was chosen from several such quenches for a clean gap and a weak field in the channel, in r²SCAN. r²SCAN made and undid 12 defects in it, to let it settle, and relaxed its atoms and its period. A real interface has many local structures, and this is only one model. The disorder of so small a cell leaves a built-in field of about 0.7 V/nm in the film, in HSE06, which shifts its levels with depth.", "method": "Plane-wave PAW DFT in our DFT code, with waves that fade out about a cutoff of 510 eV and end at 561, the one k-point (¼, ¼, ¼) and 0.01 eV of Gaussian smearing. A model of springs sketched routes for this step, with its possible partners and the sides from which they meet. PET-MAD and another learned potential followed those, and proposed 4 routes. The meta-GGA r²SCAN took a single point at each one's top, and relaxed the ends of each, with all atoms free in a fixed lattice. It ran a climbing-image nudged elastic band of five inner images on 3 of them, and the one with about the lowest top is given, with a preference for the named bonds and for low ends. The screened hybrid HSE06 then relaxed that route's ends and band again. The values in the double range-separated hybrid HISS are single points on HSE06's structures. The values in r²SCAN+rVV10 and the GGA RPBE are single points on r²SCAN's structures. The periodic images of each stage's fitted dipole are removed by this study's own model of layered dielectrics. Every functional's start, top and end were solved with a search for lower electronic states. This is one step at one site of one model, and another mechanism can be lower. The energies have no vibrations, tunnelling or temperature.", "known_errors": "Against 10 measured activation energies of H₂'s reaction with dangling bonds and of the H's loss, with zero-point terms, HSE06 was 0.35 eV off on average (16% of their size). That missed our marks, but beat predicting no change between like cases. The others' mean misses were: HISS 0.36 eV (17%), r²SCAN 0.39 eV (18%). At the Si and Ge of a channel, its barriers counted from H₂ in the gas were on average 0.33 eV too low (21%), and its energies to free an H atom 0.48 eV too high (18%). Some of the measured barriers count from H₂ dissolved in the oxide, which could move that first error by 0.1 eV (6%) either way. Those are all in Si, SiGe, SiC or SiO₂, and no other material's, passivant's or step's energy was checked. In 162 cases drawn at random, a wider search from another seed found a top over 0.1 eV lower in r²SCAN for 11, by up to 1.05 eV (65% of its barrier). In 124 cases, VASP's r²SCAN barrier on the same structures differed by 0.01 eV on average (0.9%). A site alone was relaxed once from the clean stack's structure, with no search for lower forms. ", "notes": ["The path was begun for the named step, so a more direct one between these ends can be much lower.", "In HSE06 and r²SCAN the step between the relaxed ends differs from its name, as O233–H258 also breaks and Cl257–H258 is parted at both ends.", "In r²SCAN another route's end, with the products placed otherwise, lies 0.39 eV under this one's, so the barrier from there is that much higher."], "conventions": "The reaction energy is the end's less the start's. Each is this route's own local minimum, with the reactants or the products side by side, and their lowest form can lie well under it. Atoms keep their numbers in the clean stack, but for added ones and the site's own H, which follow those, and z runs across the layers. Each near atom is given in one periodic image, so a bond may cross the cell's edge. An IAO charge is an atom's charge in our DFT code's intrinsic atomic orbitals.", "bonds_in_HSE06": {"broken": ["Si103–H256", "O233–H258"], "formed": ["Si103–Cl257", "Al132–O186", "H256–H258"]}, "barrier_eV": {"HSE06": 1.19, "HISS": 1.37, "r²SCAN": 1.08, "r²SCAN+rVV10": 1.07, "RPBE": 0.87}, "reverse_barrier_eV": {"HSE06": 0.63, "HISS": 0.72, "r²SCAN": 0.64, "r²SCAN+rVV10": 0.64, "RPBE": 0.58}, "reaction_energy_eV": {"HSE06": 0.56, "HISS": 0.65, "r²SCAN": 0.44, "r²SCAN+rVV10": 0.43, "RPBE": 0.29}, "eV over the neutral passivated site alone and HCl in the gas": {"start": {"HSE06": 0.19, "HISS": 0.06, "r²SCAN": 0.03, "r²SCAN+rVV10": -0.29, "RPBE": 1.0}, "top": {"HSE06": 1.38, "HISS": 1.43, "r²SCAN": 1.11, "r²SCAN+rVV10": 0.78, "RPBE": 1.87}, "end": {"HSE06": 0.75, "HISS": 0.71, "r²SCAN": 0.47, "r²SCAN+rVV10": 0.14, "RPBE": 1.29}}, "eV over the neutral passivated site alone and H₂ in the gas": {"start": {"HSE06": 0.21, "HISS": 0.11, "r²SCAN": 0.27, "r²SCAN+rVV10": 0.17, "RPBE": 0.72}, "top": {"HSE06": 1.4, "HISS": 1.47, "r²SCAN": 1.35, "r²SCAN+rVV10": 1.24, "RPBE": 1.59}, "end": {"HSE06": 0.77, "HISS": 0.76, "r²SCAN": 0.71, "r²SCAN+rVV10": 0.6, "RPBE": 1.01}}, "reaction_energy_between_the_separated_parts_eV": {"HSE06": -0.02, "HISS": -0.04, "r²SCAN": -0.24, "r²SCAN+rVV10": -0.45, "RPBE": 0.28}, "agreement_of_the_functionals": {"spread_of_the_barrier": "0.50 eV, or 42% of HSE06's barrier", "all_give_the_reaction_energy_one_sign": true}, "paths": {"HSE06": {"distance_along_it_angstrom": [0.0, 1.19, 2.19, 3.27, 4.21, 4.97, 5.9], "uncorrected_energy_eV": [0.0, 0.37, 1.16, 0.66, 0.52, 0.54, 0.51], "lengths_angstrom": {"Si103–H256": [1.46, 1.48, 1.72, 2.43, 2.69, 3.17, 2.62], "Si103–Cl257": [3.09, 2.75, 2.31, 2.15, 2.13, 2.13, 2.13], "Al132–O186": [2.59, 2.56, 2.51, 2.47, 2.12, 2.12, 2.07], "O233–H258": [1.02, 0.99, 1.42, 2.11, 2.46, 2.47, 2.67], "H256–H258": [1.9, 1.49, 0.87, 0.75, 0.74, 0.74, 0.74], "Cl257–H258": [1.79, 2.1, 2.32, 2.38, 2.47, 2.45, 2.53]}}, "r²SCAN": {"distance_along_it_angstrom": [0.0, 0.7, 2.27, 3.18, 4.13, 4.8, 5.56], "uncorrected_energy_eV": [0.0, 0.1, 1.05, 0.61, 0.41, 0.43, 0.4], "lengths_angstrom": {"Si103–H256": [1.46, 1.47, 1.73, 2.35, 2.62, 2.96, 2.61], "Si103–Cl257": [3.13, 3.05, 2.31, 2.17, 2.14, 2.14, 2.14], "Al132–O186": [2.61, 2.64, 2.56, 2.53, 2.28, 2.2, 2.09], "O233–H258": [1.03, 1.01, 1.41, 2.03, 2.57, 2.27, 2.68], "H256–H258": [1.92, 1.76, 0.87, 0.75, 0.74, 0.74, 0.74], "Cl257–H258": [1.76, 1.85, 2.34, 2.38, 2.5, 2.45, 2.53]}}}, "hydrogen's_vibrations_in_r²SCAN": {"moving_atoms_with_all_others_held": ["H256", "H258"], "harmonic_modes_per_cm": {"start": [704, 794, 879, 1172, 2301, 2478], "top": ["285i", 794, 1003, 1210, 1452, 2444], "end": [380, 482, 519, 606, 803, 4339]}, "zero_point_energy_to_add_eV": {"barrier": {"H": -0.088, "D": -0.063}, "reverse_barrier": {"H": -0.014, "D": -0.01}, "reaction_energy": {"H": -0.074, "D": -0.053}}}, "rates": {"about": "Estimates as (kT/h) exp(−barrier/kT), with any zero-point term above, and with no entropy or tunnelling. They are for atoms that already lie as at that end, so the supply of a reactant isn't in them. A barrier under 0.15 eV has none, nor has a path with no top between its ends, or an end that is held or that lies over a dip. The isotope ratio is from the harmonic partition functions of the modes above. An error of 0.1 eV is a factor of 18 at 125 °C, and of 6 at 400 °C.", "forward at 125 °C": {"log10_per_second": {"HSE06": -1.0, "HISS": -3.3, "r²SCAN": 0.4, "r²SCAN+rVV10": 0.5, "RPBE": 3.0}, "spread_in_decades": 6.3, "rate_over_that_with_D_for_every_moving_H": 2.3}, "forward at 400 °C": {"log10_per_second": {"HSE06": 4.9, "HISS": 3.5, "r²SCAN": 5.7, "r²SCAN+rVV10": 5.8, "RPBE": 7.3}, "spread_in_decades": 3.8, "rate_over_that_with_D_for_every_moving_H": 1.8}, "reverse at 125 °C": {"log10_per_second": {"HSE06": 5.1, "HISS": 4.0, "r²SCAN": 5.0, "r²SCAN+rVV10": 5.0, "RPBE": 5.8}, "spread_in_decades": 1.8, "rate_over_that_with_D_for_every_moving_H": 1.8}, "reverse at 400 °C": {"log10_per_second": {"HSE06": 8.5, "HISS": 7.9, "r²SCAN": 8.5, "r²SCAN+rVV10": 8.5, "RPBE": 8.9}, "spread_in_decades": 1.0, "rate_over_that_with_D_for_every_moving_H": 1.9}}, "electrons_in_HSE06": {"gap of Si, eV": 1.13, "start": {"iao_charges": {"H256": -0.14, "Cl257": -0.48, "H258": 0.35, "Si103": 0.69}}, "top": {"iao_charges": {"H256": -0.1, "Cl257": -0.38, "H258": 0.21, "Si103": 0.81}}, "end": {"iao_charges": {"H256": -0.01, "Cl257": -0.28, "H258": 0.07, "Si103": 0.81}}}, "ends_in_HSE06": {"start": [{"atom": "H256", "bonds_angstrom": {"Si103": 1.464}}, {"atom": "Cl257", "bonds_angstrom": {}}, {"atom": "H258", "bonds_angstrom": {"O233": 1.015}}, {"atom": "Si103", "bonds_angstrom": {"H256": 1.464, "O106": 1.653, "Si92": 2.339, "Si93": 2.347}, "bond_angles_degrees": [100.2, 102.0, 107.7, 110.3, 116.4, 120.5]}], "end": [{"atom": "H256", "bonds_angstrom": {"H258": 0.745}}, {"atom": "Cl257", "bonds_angstrom": {"Si103": 2.131}}, {"atom": "H258", "bonds_angstrom": {"H256": 0.745}}, {"atom": "Si103", "bonds_angstrom": {"O106": 1.661, "Cl257": 2.131, "Si93": 2.285, "Si92": 2.329}, "bond_angles_degrees": [87.5, 102.6, 110.8, 111.1, 121.0, 122.6]}]}, "near_atoms_in_HSE06_angstrom": {"start": {"H258": [0.31, -1.4, 0.45], "H256": [0.16, 0.11, -0.69], "O233": [0.35, -0.89, 1.32], "Si103": [0.94, 0.32, -1.91], "Al170": [1.45, 0.47, 1.57], "Cl257": [-0.09, -2.43, -0.95], "O225": [0.54, 1.89, 1.16], "O106": [2.11, 1.34, -1.34], "Al219": [-1.15, -1.27, 2.16], "O238": [-2.5, -1.05, 1.13], "Al137": [-1.16, 2.56, 0.88], "O111": [-1.25, 2.99, -0.78], "O144": [3.04, -0.21, 1.3], "O248": [-2.63, 1.76, 1.43], "Si92": [-0.65, 1.27, -3.34], "Si100": [-2.14, 2.42, -1.99], "O105": [-3.23, 1.3, -1.45], "Al161": [2.99, -2.04, 1.58], "Al197": [-3.76, 0.37, 1.12], "Si93": [2.01, -1.48, -2.97], "O149": [-0.74, -2.69, 3.1], "O183": [1.78, -3.37, 1.7], "Si104": [3.24, 2.5, -1.62], "O109": [-2.85, -3.33, -0.38], "O110": [-4.42, -0.64, -0.42], "Si98": [-2.69, -3.42, -2.04], "O107": [2.22, -4.38, -1.07], "Si90": [-0.75, -4.24, -3.03], "O112": [0.4, -5.33, 0.15], "O186": [-3.36, -2.38, 3.6], "Si101": [0.78, -5.22, -1.5], "Al132": [-4.56, -4.08, 5.13]}, "top, those over 0.1 Å from the start": {"H258": [0.0, 0.0, 0.0], "H256": [-0.18, 0.57, -0.63], "O233": [0.37, -0.69, 1.19], "Si103": [0.82, 0.05, -1.94], "Cl257": [-0.32, -1.87, -1.34], "O225": [0.6, 1.98, 1.18], "O106": [1.97, 1.09, -1.27], "Al219": [-1.02, -1.2, 2.06], "Si92": [-0.71, 1.17, -3.3], "Si93": [2.08, -1.54, -3.08], "Si104": [3.08, 2.31, -1.54]}, "end, those over 0.1 Å from the start": {"H258": [-1.29, 0.36, -0.06], "H256": [-0.89, 0.84, -0.47], "O233": [0.54, -0.96, 1.35], "Si103": [0.95, 0.01, -2.16], "Cl257": [-0.17, -1.57, -1.26], "O225": [0.6, 1.92, 1.07], "O106": [1.93, 1.02, -1.28], "Al219": [-0.96, -1.28, 2.08], "O238": [-2.39, -1.06, 1.13], "O111": [-1.31, 3.08, -0.76], "O144": [3.07, -0.11, 1.32], "Al161": [2.78, -1.95, 1.58], "Al197": [-3.72, 0.33, 1.23], "Si93": [2.17, -1.6, -3.23], "Si104": [3.05, 2.27, -1.51], "O109": [-2.7, -3.36, -0.35], "O186": [-3.34, -2.59, 3.81], "Al132": [-4.44, -3.93, 4.95]}}, "other_routes_in_r²SCAN": ["Its top lies 0.00 eV over the given one's, and in it O238–H258 also breaks and Cl257–H258 doesn't change as named.", "Its top lies 0.06 eV over the given one's, and in it O233–H258 also breaks and Cl257–H258 doesn't change as named."], "run_times": ["r²SCAN relaxation in our DFT code (255 atoms): 63 s on 16 vCPUs (AMD EPYC).", "r²SCAN single point with a search for lower states in our DFT code, 2 runs (255 atoms): 123 to 260 s each on 16 vCPUs (AMD EPYC, Intel Xeon).", "sketches of the reaction's routes from a model of springs: 4 s on 2 vCPUs (AMD EPYC).", "searches for saddles and their ends with a learned potential, and not DFT (257 atoms): 38 s on one shared H100.", "r²SCAN single point in our DFT code, 4 runs (257 atoms): 28 to 57 s each on 16 vCPUs (AMD EPYC, Intel Xeon).", "r²SCAN relaxation of a reaction's end in our DFT code, 9 runs (255 to 257 atoms): 85 to 246 s each on 16 vCPUs (AMD EPYC, Intel Xeon, Intel Xeon 6975P-C, Intel Xeon Platinum 8488C).", "search of the reaction's routes with the learned potential PET-MAD (257 atoms): 821 s on 16 vCPUs (AMD EPYC).", "r²SCAN elastic band in our DFT code, 3 runs (257 atoms): 1,362 to 2,262 s each on 16 vCPUs (Intel Xeon).", "r²SCAN single point with a search for lower states in our DFT code, 3 runs (257 atoms): 11 s each on one H100.", "HSE06 relaxation in our DFT code (255 atoms): 289 s on 16 vCPUs (AMD EPYC).", "HSE06 single point with a search for lower states in our DFT code (255 atoms): 433 s on 32 vCPUs (AMD EPYC).", "HSE06 relaxation of a reaction's end in our DFT code, 3 runs (255 to 257 atoms): 15 to 17 s each on one H100.", "HSE06 elastic band in our DFT code (257 atoms): 107 s on one H100.", "HSE06 single point with a search for lower states in our DFT code, 4 runs (255 to 257 atoms): 32 to 33 s each on one H100.", "HISS single point with a search for lower states in our DFT code, 4 runs (255 to 257 atoms): 48 to 49 s each on one H100.", "HISS single point with a search for lower states in our DFT code (255 atoms): 512 s on 32 vCPUs (AMD EPYC).", "RPBE single point with a search for lower states in our DFT code, 3 runs (257 atoms): 10 s each on one H100.", "RPBE single point with a search for lower states in our DFT code, 2 runs (255 atoms): 124 to 220 s each on 16 vCPUs (Intel Xeon).", "r²SCAN+rVV10 single point with a search for lower states in our DFT code, 3 runs (257 atoms): 11 s each on one H100.", "r²SCAN+rVV10 single point with a search for lower states in our DFT code, 2 runs (255 atoms): 87 to 202 s each on 16 vCPUs (AMD EPYC, Intel Xeon).", "r²SCAN displacements of hydrogen in our DFT code, 3 runs (257 atoms): 395 to 429 s each on 16 vCPUs (AMD EPYC 9755, Intel Xeon 6975P-C)."]}